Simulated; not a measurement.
{"property": "binding energies and charge levels of a defect pair", "host": "α-Al₂O₃", "formula": "Al2O3", "space_group": "R-3c", "defect": "Mg on a site of Al next to Mg on a site of Al", "symbol": "Mg_Al–Mg_Al", "method": "The defects' values and the gaps are calculated by DFT, and not measured. The main ones are the hybrid HSE06's, with PBE0's and r²SCAN's beside them where those were obtained. The program is the DFT code, a plane-wave PAW code, at 420 eV, with one mean-value k-point in each supercell. In every functional the cell is held at r²SCAN's lattice, and the host's sites and the distances between them are r²SCAN's. At each charge r²SCAN relaxed many starts in the small cell (sites, bonds made or broken, spins and random moves), and the best of those in the main cell. HSE06 then relaxed the best few at the charges that might be stable, with further starts where a carrier might settle on one atom. PBE0, whose gap is wider, relaxed HSE06's lowest states again. Charged cells have Kumagai and Oba's correction (Phys. Rev. B 89, 195205), by our own code, with the static permittivity. Band edges are the perfect crystal's in the same functional, a hybrid's from a coarse mesh plus r²SCAN's change to a fine one, and they aren't shifted to the measured gap. As a check of the size, r²SCAN's lowest structures were relaxed again in the large cell. There is no spin–orbit coupling, dispersion term or vibrational energy. Each run's spin is collinear and fixed. Open shells with no net spin were tried only on dangling bonds in a covalent crystal, or where some moments had turned over by themselves. Holes on separate anions were mostly tried only with parallel spins, so their net spin is undecided.", "known_error": "Against 60 measured levels of pairs, most of them in Si and none a deep one in an oxide, this method's HSE06 missed by 0.09 eV on average and by at most 0.42, so close levels or spins may be in the wrong order, and 14 of the 60 came out metastable or at or beyond a band's edge. Against 18 measured binding energies HSE06 missed by 0.21 eV on average and by at most 0.74, nearly always binding too strongly. Other functionals' values weren't checked against measurements. Levels in wide-gap oxides and nitrides are probably less sure, since they move with the share of exact exchange. The large cell moved about 95% of r²SCAN's levels and bindings by 0.09 eV or less, though it tends to move a layered host's further. Searching 61 defects again, with three times the random moves, found a lower state in HSE06 for 5 of them, by 0.2 to 0.5 eV, and at 7 of 183 stable charges.", "definitions": "The two parts are nearest neighbours of their kinds of site, and an interstitial lies beside its partner or on an atom beside it. A binding energy is the separate parts' energy less the pair's, so it's positive where they attract. At a fixed charge the parts share it in the cheapest way that their counted states allow, which may leave a hole (h⁺) or an electron (e⁻) to the crystal. At a given Fermi level each has its own stable charge, and electrons come and go at that level. A neutral defect is the lowest of its neutral state and its charged ones with their carriers given to the crystal, at the band's edge or self-trapped. Each charge has the lowest sites, shape and spin that were found for it, so a level may join states on unlike sites. Levels are thermodynamic. Stable charges, structures and unlabelled values are HSE06's. A level at or just beyond an edge is of a localised state, and may lie inside the real gap, above all where HSE06's is too narrow. Another functional's values are for the same charges, from its own valence band, and may lie outside its own gap. They're left out where no such state was obtained in it, or its lowest isn't counted. A state isn't counted if a carrier has over 30% of its weight spread on the far half of the atoms, so shallow, hydrogen-like levels are missing, and such a donor or acceptor shows as charged across the gap. Nor is one in which the host breaks down at an extreme charge, by joining its anions with more holes than the parts bring or by further atoms leaving their sites, though most that have a milder charge's shape do count, as do most pairs with v_O at +2. Such states weren't searched in full. A state's energy is its cell's less the perfect cell's, with its electrons exchanged at the valence band's top and no reservoir for its atoms. Its nearest atoms are in Å from its middle. An atom's moment is the spin in its share of the cell, which can be a neighbour's dangling bond's. A small v is a vacancy.", "notes_with_values_in_HSE06_unless_they_name_another_method": ["Some of these results are doubtful; see the notes after them."], "band_gap_eV": {"HSE06": 8.11, "PBE0": 8.86, "r2SCAN": 7.14}, "binding_energies": {"at_fixed_charge": [{"reaction": "Mg_Al(+1) + Mg_Al(+1) → Mg_Al–Mg_Al(+2)", "binding_eV": {"HSE06": -0.06, "PBE0": -0.06}}, {"reaction": "Mg_Al(0) + Mg_Al(+1) → Mg_Al–Mg_Al(+1)", "binding_eV": {"HSE06": 0.2, "PBE0": 0.2}}, {"reaction": "Mg_Al(0) + Mg_Al(0) → Mg_Al–Mg_Al(0)", "binding_eV": {"HSE06": 0.31, "PBE0": 0.31, "r2SCAN": 0.15, "r2SCAN_in_the_large_cell": 0.18}}, {"reaction": "Mg_Al(-1) + Mg_Al(0) → Mg_Al–Mg_Al(-1)", "binding_eV": {"HSE06": 0.14, "PBE0": 0.14, "r2SCAN": 0.07, "r2SCAN_in_the_large_cell": 0.07}}, {"reaction": "Mg_Al(-1) + Mg_Al(-1) → Mg_Al–Mg_Al(-2)", "binding_eV": {"HSE06": -0.48, "PBE0": -0.48, "r2SCAN": -0.49, "r2SCAN_in_the_large_cell": -0.49}}], "by_fermi_level_in_HSE06": [{"fermi_level": "the valence band's top", "reaction": "Mg_Al(+1) + Mg_Al(+1) → Mg_Al–Mg_Al(+2)", "binding_eV": {"HSE06": -0.06}}, {"fermi_level": "mid-gap", "reaction": "Mg_Al(-1) + Mg_Al(-1) → Mg_Al–Mg_Al(-2)", "binding_eV": {"HSE06": -0.48}}, {"fermi_level": "the conduction band's bottom", "reaction": "Mg_Al(-1) + Mg_Al(-1) → Mg_Al–Mg_Al(-2)", "binding_eV": {"HSE06": -0.48}}], "between_neutral_defects_in_HSE06": {"binding_eV": {"HSE06": 0.31}, "with_their_carriers_in_the_crystal": []}, "further_apart_in_r2SCAN": {"charge": -2, "about": "Some pairings beyond nearest neighbours, on the nearest pair's kinds of site, each relaxed once at its spin, with no search. A negative energy means that it's bound more strongly.", "pairings": [{"sites_apart_Å": 3.85, "energy_above_the_nearest_pair_eV": {"r2SCAN": -0.19}}]}}, "stable_charges_in_HSE06": [2, 1, 0, -1, -2], "charge_transition_levels": [{"transition": "(+2/+1)", "above_valence_band_eV": {"HSE06": 0.02, "PBE0": 0.4}, "below_conduction_band_in_HSE06_eV": 8.09}, {"transition": "(+1/0)", "above_valence_band_eV": {"HSE06": 0.18, "PBE0": 0.55}, "below_conduction_band_in_HSE06_eV": 7.93}, {"transition": "(0/-1)", "above_valence_band_eV": {"HSE06": 0.85, "PBE0": 1.23, "r2SCAN": 0.29, "r2SCAN_in_the_large_cell": 0.31}, "below_conduction_band_in_HSE06_eV": 7.25}, {"transition": "(-1/-2)", "above_valence_band_eV": {"HSE06": 1.31, "PBE0": 1.69, "r2SCAN": 0.76, "r2SCAN_in_the_large_cell": 0.76}, "below_conduction_band_in_HSE06_eV": 6.79}], "parts_alone": {"Mg_Al": {"stable_charges_in_HSE06": [1, 0, -1], "charge_transition_levels": [{"transition": "(+1/0)", "above_valence_band_eV": {"HSE06": 0.28, "PBE0": 0.66}, "below_conduction_band_in_HSE06_eV": 7.82}, {"transition": "(0/-1)", "above_valence_band_eV": {"HSE06": 0.69, "PBE0": 1.06, "r2SCAN": 0.21, "r2SCAN_in_the_large_cell": 0.2}, "below_conduction_band_in_HSE06_eV": 7.42}]}}, "states": [{"method": "HSE06", "charge": 2, "stable_for_fermi_levels_eV": [0.0, 0.02], "net_spin_μB": 2, "structure": "One Mg lies on a 6-fold site of Al, with 6 O at 1.92 to 2.39 Å. One Mg lies 0.32 Å from a 6-fold site of Al, with 6 O at 1.86 to 2.22 Å. Those two atoms are 2.81 Å apart. Of the host's other atoms, these have drawn together: O–O from 2.53 to 1.49 Å. Of the host's other atoms, these have drawn apart: Al–O from 1.86 to 2.66 Å. Its largest moments, in μB, are 0.70 on O, 0.55 on O and 0.34 on O.", "energy_eV": {"HSE06": -2764.102}, "of_which_Kumagai_Oba_correction_eV": 0.645, "nearest_atoms": ["Mg -1.14 -0.69 -0.45", "Mg 1.14 0.69 0.45", "O 1.94 2.28 0.98", "O -0.61 0.61 1.22", "O -2.23 0.72 -1.17", "O -2.02 -2.26 -1.19", "O 2.11 -0.87 1.08", "O 2.20 0.18 -1.19", "O -0.55 -1.95 1.03", "O 0.91 -0.57 -1.22", "O 0.38 1.90 -1.25", "O -2.89 -0.68 1.17", "O 0.26 1.96 3.07"], "next_state_found": {"method": "HSE06", "higher_by_eV": {"HSE06": 0.08}, "net_spin_μB": 4, "structure": "One Mg lies on a 6-fold site of Al, with 6 O at 1.93 to 2.20 Å. One Mg lies on a 6-fold site of Al, with 6 O at 1.89 to 2.34 Å. Those two atoms are 2.89 Å apart. Its largest moments, in μB, are 0.72 on O, 0.68 on O, 0.59 on O, 0.56 on O, 0.32 on O and 0.32 on O."}}, {"method": "HSE06", "charge": 1, "stable_for_fermi_levels_eV": [0.02, 0.18], "net_spin_μB": 3, "structure": "One Mg lies on a 6-fold site of Al, with 6 O at 1.94 to 2.18 Å. One Mg lies on a 6-fold site of Al, with 6 O at 1.89 to 2.28 Å. Those two atoms are 2.95 Å apart. Its largest moments, in μB, are 0.71 on O, 0.69 on O, 0.68 on O and 0.21 on O.", "energy_eV": {"HSE06": -2764.084}, "of_which_Kumagai_Oba_correction_eV": 0.163, "nearest_atoms": ["Mg -1.25 -0.74 -0.27", "Mg 1.25 0.74 0.27", "O 1.96 2.29 1.08", "O 2.13 -0.81 1.04", "O -2.17 0.74 -1.11", "O -2.05 -2.26 -1.24", "O 0.45 -0.71 -1.30", "O -2.69 -0.66 1.13", "O -0.50 0.64 1.24", "O -0.47 -2.00 1.09", "O 0.44 1.94 -1.16", "O 2.65 0.62 -1.20", "O -0.34 -2.07 -3.19"], "next_state_found": {"method": "HSE06", "higher_by_eV": {"HSE06": 0.0}, "net_spin_μB": 1, "structure": "One Mg lies on a 6-fold site of Al, with 6 O at 1.91 to 2.40 Å. One Mg lies on a 6-fold site of Al, with 6 O at 1.87 to 2.19 Å. Those two atoms are 2.95 Å apart. Of the host's other atoms, these have drawn together: O–O from 2.53 to 1.50 Å. Of the host's other atoms, these have drawn apart: Al–O from 1.86 to 2.63 Å. Its largest moments, in μB, are 0.55 on O and 0.33 on O."}}, {"method": "HSE06", "charge": 0, "stable_for_fermi_levels_eV": [0.18, 0.85], "net_spin_μB": 2, "structure": "One Mg lies on a 6-fold site of Al, with 6 O at 1.90 to 2.25 Å. One Mg lies on a 6-fold site of Al, with 6 O at 1.90 to 2.25 Å. Those two atoms are 3.00 Å apart. Its largest moments, in μB, are 0.73 on O and 0.72 on O.", "energy_eV": {"HSE06": -2763.906}, "of_which_Kumagai_Oba_correction_eV": 0, "nearest_atoms": ["Mg -1.26 -0.76 -0.30", "Mg 1.26 0.76 0.30", "O 1.98 2.31 1.12", "O -1.97 -2.31 -1.12", "O -2.15 0.78 -1.07", "O 2.15 -0.78 1.07", "O -0.49 0.67 1.26", "O 0.50 -0.67 -1.26", "O -0.46 -1.97 1.13", "O 0.46 1.97 -1.13", "O -2.68 -0.65 1.16", "O 2.68 0.65 -1.16"], "next_state_found": {"method": "HSE06", "higher_by_eV": {"HSE06": 0.14}, "net_spin_μB": 2, "structure": "One Mg lies on a 6-fold site of Al, with 6 O at 1.90 to 2.29 Å. One Mg lies on a 6-fold site of Al, with 6 O at 1.94 to 2.31 Å. Those two atoms are 2.82 Å apart. Its largest moments, in μB, are 0.70 on O, 0.64 on O and 0.24 on O."}}, {"method": "HSE06", "charge": -1, "stable_for_fermi_levels_eV": [0.85, 1.31], "net_spin_μB": 1, "structure": "One Mg lies on a 6-fold site of Al, with 6 O at 1.91 to 2.29 Å. One Mg lies on a 6-fold site of Al, with 6 O at 1.95 to 2.06 Å. Those two atoms are 2.88 Å apart. Its largest moments, in μB, are 0.75 on O.", "energy_eV": {"HSE06": -2763.052}, "of_which_Kumagai_Oba_correction_eV": 0.152, "nearest_atoms": ["Mg -1.21 -0.71 -0.31", "Mg 1.21 0.71 0.31", "O -2.01 -2.28 -1.05", "O 0.52 -0.55 -1.11", "O 2.16 -0.74 1.19", "O -2.19 0.82 -1.01", "O 1.92 2.32 1.18", "O -0.52 0.71 1.35", "O 2.71 0.72 -1.08", "O 0.42 2.04 -1.06", "O -0.49 -1.94 1.21", "O -2.69 -0.62 1.22"], "next_state_found": {"method": "HSE06", "higher_by_eV": {"HSE06": 0.02}, "net_spin_μB": 1, "structure": "One Mg lies on a 6-fold site of Al, with 6 O at 1.94 to 2.07 Å. One Mg lies on a 6-fold site of Al, with 6 O at 1.92 to 2.17 Å. Those two atoms are 3.56 Å apart. Its largest moments, in μB, are 0.47 on O and 0.42 on O."}}, {"method": "HSE06", "charge": -2, "stable_for_fermi_levels_eV": [1.31, 8.11], "net_spin_μB": 0, "structure": "One Mg lies on a 6-fold site of Al, with 6 O at 1.91 to 2.11 Å. One Mg lies on a 6-fold site of Al, with 6 O at 1.91 to 2.11 Å. Those two atoms are 3.15 Å apart.", "energy_eV": {"HSE06": -2761.741}, "of_which_Kumagai_Oba_correction_eV": 0.648, "nearest_atoms": ["Mg -1.19 -0.69 -0.77", "Mg 1.19 0.69 0.77", "O -0.54 0.94 0.00", "O -0.19 -2.16 0.03", "O 1.97 -0.91 -0.03", "O -2.97 -0.82 0.03", "O 2.19 2.16 -0.03", "O 0.45 -0.63 2.22", "O 0.32 -0.70 -2.22", "O 2.69 0.70 2.23", "O -1.96 -1.98 -2.23", "O 0.43 2.00 2.25", "O -1.94 0.62 -2.25"], "next_state_found": {"method": "HSE06", "higher_by_eV": {"HSE06": 0.04}, "net_spin_μB": 0, "structure": "One Mg lies on a 6-fold site of Al, with 6 O at 1.93 to 2.13 Å. One Mg lies on a 6-fold site of Al, with 6 O at 1.93 to 2.13 Å. Those two atoms are 2.76 Å apart."}}], "search": {"charges_tried": [-4, -3, -2, -1, 0, 1, 2], "r2SCAN_relaxations_in_the_small_cell": 363, "r2SCAN_relaxations_in_the_main_cell": 38, "HSE06_relaxations": 36}, "host_crystal": {"lattice": "relaxed in r²SCAN", "primitive_cell_Å": ["-4.7587 0.0000 0.0000", "2.3794 -4.1212 0.0000", "-2.3794 1.3737 4.3315"], "atoms_Å": ["Al -4.7587 0.0000 1.9243", "Al 0.0000 -2.7474 2.4072", "Al -2.3794 -1.3737 0.2415", "Al -2.3794 -1.3737 4.0901", "O -3.3008 0.0000 3.2487", "O -1.4579 -2.7474 1.0829", "O -3.1083 -2.8586 3.2487", "O -1.6504 0.1112 1.0829", "O -0.7289 -1.2626 3.2487", "O -4.0298 -1.4849 1.0829"], "static_permittivity_in_r2SCAN_xx_yy_zz": [9.3, 9.3, 11.3], "supercells": {"small": {"atoms": 80, "nearest_image_Å": 9.5}, "main": {"atoms": 190, "nearest_image_Å": 12.7, "matrix": [[-2, -3, -1], [0, 2, -1], [3, 0, -1]], "k_point": [0.23, -0.23, -0.25]}, "large": {"atoms": 380, "nearest_image_Å": 16.1}}}, "notes_on_the_results": {"notes_with_values_in_HSE06_unless_they_name_another_method": ["Mg_Al–Mg_Al(+2) has another spin within 0.1 eV, so its spin is undecided.", "Mg_Al–Mg_Al(+2) has more bonds between the host's anions than at -2, so its further holes may be held by the rearranged host as much as by the defect.", "Mg_Al–Mg_Al(+1) has another spin within 0.1 eV, so its spin is undecided."]}, "run_times": ["search of many r²SCAN relaxations, four at a time, in the small cell, 8 runs (80 atoms): 471 to 850 s each on 16 vCPUs (AMD EPYC, Intel Xeon).", "r²SCAN relaxation, in the main cell, 40 runs: 32 to 190 s each on 8 vCPUs (AMD EPYC, Intel Xeon).", "HSE06 band edges, in the primitive cell (10 atoms): 9 s on 32 vCPUs (AMD EPYC).", "r²SCAN band edges, in the primitive cell, 2 runs (10 atoms): 8 to 29 s each on 32 vCPUs (AMD EPYC).", "HSE06 relaxation, in the main cell, 37 runs: 5 to 16 s each on one H100.", "r²SCAN relaxation, in the large cell: 32 s on 32 vCPUs (AMD EPYC).", "r²SCAN relaxation, in the large cell, 5 runs: 5 to 11 s each on one H100.", "PBE0 relaxation, in the main cell, 6 runs: 5 to 10 s each on one H100.", "PBE0 band edges, in the primitive cell (10 atoms): 10 s on 32 vCPUs (AMD EPYC)."]}